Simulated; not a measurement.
{"formula": "ZnCoAl4O8", "space_group": "F-43m", "property": "effective masses", "method": {"name": "r²SCAN+U without spin–orbit coupling or phonons, as the bare bands' conductivity masses, averaged over each edge's carriers at 300 K", "program": "The DFT code and BoltzTraP2 26.3.1"}, "notes": ["The distance to the next band is the least at one k-point, among the states within 0.1 eV of the edge.", "The masses are averaged over magnetic domains.", "The moments are held in their order, which a real crystal may have lost at 300 K. Another order, even of nearly the same energy, can halve or double a heavy mass.", "These masses can depend strongly on the U, and with the same U two codes differed by a quarter in one of our tests. Real carriers in such a crystal may hop as small polarons, which are left out.", "The remaining notes are on the crystal's structure and ground state.", "In our tests on oxides, the gap in r²SCAN with a U missed measured ones by 0.5 eV on average, and was about as often too wide as too narrow.", "r²SCAN+U can choose the wrong magnetic order, or give one to a crystal that really has none."], "caution": "Some of these results are doubtful; see the notes after them.", "structure": {"cell": {"a": 8.093}, "sites": [["Zn", "4a", 0, 0, 0], ["Co", "4c", 0.25, 0.25, 0.25], ["Al", "16e", 0.6249, 0.6249, 0.6249], ["O", "16e", 0.3896, 0.3896, 0.3896], ["O", "16e", 0.8608, 0.8608, 0.8608]], "relaxed_in": "r²SCAN+U (U = 2.3 eV on Co)", "starting_structure": "a calculated one, made by putting other elements into a structure from the Materials Project or the Crystallography Open Database and relaxing it with the learned potential PET-OMat"}, "values": {"electron_mass_mₑ": 2.2, "electron_density_of_states_mass_mₑ": 1.4, "effective_density_of_conduction_states_at_300_K_per_cm3": 4.1e+19, "distance_to_the_next_conduction_band_of_its_spin_eV": 0.09, "hole_mass_mₑ": 7.3, "hole_density_of_states_mass_mₑ": 6.7, "effective_density_of_valence_states_at_300_K_per_cm3": 4.3e+20, "distance_to_the_next_valence_band_of_its_spin_eV": 0.02}, "ground_state": {"method": "r²SCAN+U", "program": "dft", "energy_above_hull_meV_per_atom": 1, "magnetic_order": "antiferromagnetic"}, "notes_on_the_results": {"notes": ["The magnetic cell is twice as large as the crystal's primitive cell. That folds the bands, so the next band can be the same one, brought from another wavevector."], "on_the_method": {"known_error": "We have no test on magnets or on bands as narrow as its holes', whose masses depend strongly on the functional and the U, and whose real carriers often hop as small polarons."}}, "run_times": {"this_property": ["r²SCAN+U single point with band energies, 6 runs (28 atoms, 216 k-points, spin-polarised): from 22 s (bands at 1 k-point) to 2.1 min (bands at 320 k-points) on 16 vCPUs (AMD EPYC), summing to 7.0 min.", "BoltzTraP2, band interpolation and Boltzmann transport (28 atoms, 12 bands, 258 irreducible k-points): 6 s on 4 vCPUs (Intel Xeon).", "Together these used 1.9 vCPU-hours."]}}